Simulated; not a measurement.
{"formula": "Cs3Sb2(NO3)3F6", "space_group": "C2/c", "property": "surface energy and band edges", "of": {"face": "(3 1 -1)", "terminations": ["O, with CsF at 0.16 Å beneath it as cut", "Cs, with O at 0.27 Å beneath it as cut"]}, "method": {"name": "r²SCAN on a slab", "program": "dft"}, "notes": ["The slab's two sides differ, so its energy and stress are their means, and any pair of numbers is in the order of the terminations.", "The slab is bare and stoichiometric. A learned potential (PET-OMat) chose its cut.", "The values leave out spin–orbit coupling.", "The remaining notes are on the crystal's structure and ground state.", "The gap in r²SCAN is typically 20 to 30% too narrow, by our tests."], "caution": "Some of these results are doubtful; see the notes after them.", "structure": {"cell": {"a": 22.103, "b": 7.617, "c": 9.897, "beta": 90.56}, "sites": [["Cs", "4a", 0, 0, 0], ["Cs", "8f", 0.1868, 0.1312, 0.3442], ["Sb", "8f", 0.1145, 0.3529, 0.7201], ["N", "4e", 0, 0.3868, 0.25], ["N", "8f", 0.1872, 0.3676, 0.9941], ["O", "4e", 0, 0.5556, 0.25], ["O", "8f", 0.0439, 0.3082, 0.2016], ["O", "8f", 0.1525, 0.2444, 0.9575], ["O", "8f", 0.1928, 0.4031, 0.1173], ["O", "8f", 0.2149, 0.4545, 0.9079], ["F", "8f", 0.073, 0.1281, 0.7496], ["F", "8f", 0.0892, 0.3351, 0.5296], ["F", "8f", 0.1833, 0.2078, 0.6625]], "relaxed_in": "r²SCAN", "starting_structure": "a measured one from the Crystallography Open Database", "slab": {"atoms": 230, "thickness_A": 23.4, "surface_cell": {"a": 12.49, "b": 15.25, "gamma": 69.1}}}, "values": {"mean_surface_energy_J_per_m2": null, "ionisation_energy_eV": null, "electron_affinity_eV": null}, "ground_state": {"method": "r²SCAN", "program": "dft", "energy_above_hull_meV_per_atom": 87, "magnetic_order": "none"}, "notes_on_the_results": {"notes": ["As cut, the slab has an electric field inside, from a polar cut or from charge that passes between its sides, and it wasn't relaxed. Another termination of this face needn't have one. Such a field tilts a slab's levels, and makes its energy depend on its thickness. So its figures are unreliable, and none is given as a value.", "The cut breaks 7.9 Cs–O (3.06 to 3.88 Å) and 6.2 Cs–F (3.09 to 3.24 Å) bonds per nm², besides 2.2 Sb–O (2.64 to 2.74 Å) and 1.7 Cs–O (3.90 to 3.99 Å) contacts, for the two new faces together."], "on_the_method": {"known_error": "None applies, since it gives no value."}}, "run_times": {"this_property": ["The learned potential PET-OMat, first guess at the structure, which DFT may not use (46 atoms): 14 s on 4 vCPUs (AMD EPYC).", "The learned potential PET-OMat, screening and relaxations of candidate slabs, 7 runs: from 16 s (at most 128 atoms) to 16 min (at most 200 atoms, 8 faces) on 16 vCPUs, summing to 46 min.", "r²SCAN relaxation in a fixed cell, 2 runs (6 k-points, cell with vacuum): 63 s (46 atoms, 8 steps) and 2.2 min (92 atoms, 6 steps) on 16 vCPUs (Intel Xeon).", "r²SCAN single point, 19 runs: from 11 s (46 atoms, 24 k-points) to 25 min (138 atoms, 40 k-points, cell with vacuum) on 16 vCPUs, summing to 94 min.", "r²SCAN single point (46 atoms, 4 k-points, cell with vacuum): 26 s on 4 vCPUs (AMD EPYC).", "r²SCAN single point with band energies, 2 runs: 13 s (46 atoms, 15 k-points, bands at 1 k-point) and 70 s (92 atoms, 9 k-points, bands at 14 k-points, cell with vacuum) on 16 vCPUs (Intel Xeon).", "r²SCAN single point with band energies (46 atoms, 6 k-points, bands at 1 k-point): 13 s on 4 vCPUs (AMD EPYC).", "HSE06 single point with band energies (46 atoms, 6 k-points, bands at 2 k-points): 27 s on 32 vCPUs (AMD EPYC).", "HSE06 single point (46 atoms, 4 k-points, cell with vacuum): 1.8 min on 16 vCPUs (Intel Xeon).", "Together these used 39 vCPU-hours.", "These runs were for 6 cuts of its faces together."]}}